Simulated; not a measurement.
{"formula": "C15H9F9Sn", "space_group": "P-1", "property": "electric field gradients and quadrupole couplings", "method": {"name": "r²SCAN+rVV10", "program": "dft", "known_error": "In our tests on 74 crystals, 83 quadrupole couplings of various elements lay typically 10% from the measured ones, and within 25% four times in five, though small ones can be far off."}, "notes": ["The gradients are for atoms at rest. Vzz is the tensor's principal value of largest size. A coupling is the size of eQVzz/h, for the isotope's tabulated quadrupole moment Q (Stone, IAEA, INDC(NDS)-0833, 2021). A site's number counts its element's sites in the structure's order.", "Spin–orbit coupling is left out, which can move the gradients at and beside Sn. In our tests it moved some heavy elements' by next to nothing, and Bi's in Bi₂Se₃ by over half.", "Our tests had no ²H. Where water or a CH₃, NH₃ or NH₄ group turns, a measured coupling is an average, and can be far smaller.", "The remaining notes are on the crystal's structure and ground state.", "In a crystal of molecules, the gap in r²SCAN+rVV10 was typically 35 to 45% narrower than by G₀W₀ in our tests."], "structure": {"cell": {"a": 6.756, "b": 11.099, "c": 11.065, "alpha": 64.4, "beta": 81.54, "gamma": 78.43}, "sites": [["Sn", "2i", 0.1008, 0.2753, 0.3957], ["C", "2i", 0.0907, 0.4724, 0.234], ["C", "2i", 0.0998, 0.8177, 0.0222], ["C", "2i", 0.1798, 0.7551, 0.9373], ["C", "2i", 0.178, 0.8016, 0.5226], ["C", "2i", 0.2197, 0.8138, 0.1155], ["C", "2i", 0.2347, 0.2771, 0.563], ["C", "2i", 0.2773, 0.3905, 0.5696], ["C", "2i", 0.3252, 0.1359, 0.3436], ["C", "2i", 0.3024, 0.1544, 0.6652], ["C", "2i", 0.3782, 0.6895, 0.9458], ["C", "2i", 0.3844, 0.3828, 0.6711], ["C", "2i", 0.4151, 0.1433, 0.7653], ["C", "2i", 0.42, 0.7497, 0.1258], ["C", "2i", 0.4587, 0.2584, 0.7703], ["C", "2i", 0.4966, 0.6891, 0.0382], ["H", "2i", -0.0211, 0.5473, 0.2553], ["H", "2i", 0.0555, 0.4677, 0.1432], ["H", "2i", 0.1468, 0.893, 0.4312], ["H", "2i", 0.24, 0.5017, 0.2187], ["H", "2i", 0.237, 0.8262, 0.5942], ["H", "2i", 0.2883, 0.1292, 0.2542], ["H", "2i", 0.3372, 0.0361, 0.4265], ["H", "2i", 0.289, 0.728, 0.4986], ["H", "2i", 0.4706, 0.1711, 0.324], ["F", "2i", 0.0646, 0.756, 0.8492], ["F", "2i", 0.0927, 0.1229, 0.9839], ["F", "2i", 0.137, 0.8696, 0.2], ["F", "2i", 0.2128, 0.5151, 0.4765], ["F", "2i", 0.2563, 0.0395, 0.67], ["F", "2i", 0.3113, 0.3714, 0.9581], ["F", "2i", 0.4174, 0.4967, 0.6738], ["F", "2i", 0.4522, 0.6263, 0.8665], ["F", "2i", 0.4778, 0.0215, 0.8606]], "relaxed_in": "r²SCAN+rVV10", "starting_structure": "a measured one from the Crystallography Open Database"}, "values": {"sites": {"Sn": {"Vzz_1e21_V_per_m2": 18.9, "asymmetry": 0.15}, "C1": {"Vzz_1e21_V_per_m2": 0.24, "asymmetry": 0.49}, "C2": {"Vzz_1e21_V_per_m2": 4.24, "asymmetry": 0.38}, "C3": {"Vzz_1e21_V_per_m2": 4.13, "asymmetry": 0.55}, "C4": {"Vzz_1e21_V_per_m2": 0.31, "asymmetry": 0.79}, "C5": {"Vzz_1e21_V_per_m2": 3.92, "asymmetry": 0.67}, "C6": {"Vzz_1e21_V_per_m2": 2.56, "asymmetry": 0.62}, "C7": {"Vzz_1e21_V_per_m2": 4.09, "asymmetry": 0.69}, "C8": {"Vzz_1e21_V_per_m2": -0.169, "asymmetry": 0.45}, "C9": {"Vzz_1e21_V_per_m2": 4.07, "asymmetry": 0.71}, "C10": {"Vzz_1e21_V_per_m2": 4.25, "asymmetry": 0.37}, "C11": {"Vzz_1e21_V_per_m2": 4.18, "asymmetry": 0.61}, "C12": {"Vzz_1e21_V_per_m2": 4.07, "asymmetry": 0.65}, "C13": {"Vzz_1e21_V_per_m2": -0.64, "asymmetry": 0.67}, "C14": {"Vzz_1e21_V_per_m2": -0.91, "asymmetry": 0.46}, "C15": {"Vzz_1e21_V_per_m2": 3.96, "asymmetry": 0.66}, "H1": {"Vzz_1e21_V_per_m2": 2.95, "asymmetry": 0.02, "Vzz_axis": "towards a neighbouring C", "isotope": "2H", "quadrupole_coupling_size_MHz": 0.204, "highest_NQR_line_MHz": 0.154}, "H2": {"Vzz_1e21_V_per_m2": 2.9, "asymmetry": 0.02, "Vzz_axis": "towards a neighbouring C", "isotope": "2H", "quadrupole_coupling_size_MHz": 0.201, "highest_NQR_line_MHz": 0.152}, "H3": {"Vzz_1e21_V_per_m2": 2.9, "asymmetry": 0.02, "Vzz_axis": "towards a neighbouring C", "isotope": "2H", "quadrupole_coupling_size_MHz": 0.201, "highest_NQR_line_MHz": 0.152}, "H4": {"Vzz_1e21_V_per_m2": 2.91, "asymmetry": 0.02, "Vzz_axis": "towards a neighbouring C", "isotope": "2H", "quadrupole_coupling_size_MHz": 0.201, "highest_NQR_line_MHz": 0.152}, "H5": {"Vzz_1e21_V_per_m2": 2.92, "asymmetry": 0.02, "Vzz_axis": "towards a neighbouring C", "isotope": "2H", "quadrupole_coupling_size_MHz": 0.202, "highest_NQR_line_MHz": 0.153}, "H6": {"Vzz_1e21_V_per_m2": 2.89, "asymmetry": 0.03, "Vzz_axis": "towards a neighbouring C", "isotope": "2H", "quadrupole_coupling_size_MHz": 0.2, "highest_NQR_line_MHz": 0.152}, "H7": {"Vzz_1e21_V_per_m2": 2.91, "asymmetry": 0.03, "Vzz_axis": "towards a neighbouring C", "isotope": "2H", "quadrupole_coupling_size_MHz": 0.201, "highest_NQR_line_MHz": 0.153}, "H8": {"Vzz_1e21_V_per_m2": 2.92, "asymmetry": 0.03, "Vzz_axis": "towards a neighbouring C", "isotope": "2H", "quadrupole_coupling_size_MHz": 0.202, "highest_NQR_line_MHz": 0.152}, "H9": {"Vzz_1e21_V_per_m2": 2.96, "asymmetry": 0.03, "Vzz_axis": "towards a neighbouring C", "isotope": "2H", "quadrupole_coupling_size_MHz": 0.204, "highest_NQR_line_MHz": 0.155}, "F1": {"Vzz_1e21_V_per_m2": 29.0, "asymmetry": 0.14}, "F2": {"Vzz_1e21_V_per_m2": 29.2, "asymmetry": 0.11}, "F3": {"Vzz_1e21_V_per_m2": 28.7, "asymmetry": 0.14}, "F4": {"Vzz_1e21_V_per_m2": 27.9, "asymmetry": 0.14}, "F5": {"Vzz_1e21_V_per_m2": 27.9, "asymmetry": 0.13}, "F6": {"Vzz_1e21_V_per_m2": 28.7, "asymmetry": 0.14}, "F7": {"Vzz_1e21_V_per_m2": 28.3, "asymmetry": 0.13}, "F8": {"Vzz_1e21_V_per_m2": 29.2, "asymmetry": 0.11}, "F9": {"Vzz_1e21_V_per_m2": 28.4, "asymmetry": 0.15}}}, "ground_state": {"method": "r²SCAN+rVV10", "program": "dft", "energy_above_hull_meV_per_atom": 415, "magnetic_order": "none"}, "notes_on_the_results": {"notes": ["The remaining notes are on the crystal's structure and ground state.", "Its volume ends 6% smaller than in the measured structure from which it began. The calculation leaves out thermal and zero-point expansion."]}, "run_times": {"this_property": ["r²SCAN+rVV10 single point with electric field gradients (68 atoms, 60 k-points): 51 s on 16 vCPUs (Intel Xeon)."]}}